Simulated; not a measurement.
{"formula": "Ba3P", "space_group": "R-3m", "property": "Bader charges", "method": {"name": "r²SCAN+rVV10, with Bader's analysis of the density", "program": "our DFT code", "known_error": "In our tests on over 100 crystals, our DFT code's and VASP's mean charges of an element differed by 0.01 e in the median, and by about 0.3 e at most, in perchlorates, where our DFT code's match a calculation with all the electrons."}, "notes": ["Sites are numbered by element in the order of the structure's list, and are given only where an element's atoms differ by 0.05 e or more.", "A Bader charge is not an oxidation state: in a salt it's usually smaller, and in an alloy it also counts how the atoms share the space.", "Our own script averages the atoms' charges, and gives any maximum of the density on a bond between two like atoms of a non-metal or metalloid to those atoms.", "Electrons between the atoms, as in an electride, count as an atom's unless the density has a maximum there."], "caution": "The crystal's structure or ground state is in some doubt; see the notes after the results.", "values": {"mean_charges_e": {"Ba": 0.63, "P": -1.89}, "charges_of_unlike_sites_e": {"Ba1": -0.43, "Ba2": 1.16}, "mean_basin_volumes_Å3": {"Ba": 57.2, "P": 44.0}}, "structure": {"cell": {"a": 4.616, "c": 35.046}, "sites": [["Ba", "3a", 0, 0, 0], ["Ba", "6c", 0, 0, 0.2154], ["P", "3b", 0, 0, 0.5]], "relaxed_in": "r²SCAN+rVV10", "starting_structure": "a calculated one from the Alexandria database"}, "ground_state": {"method": "r²SCAN+rVV10", "program": "our DFT code", "energy_above_hull_meV_per_atom": 41, "magnetic_order": "antiferromagnetic", "kind_of_order_is_decided_in_this_method": false}, "notes_on_the_results": {"notes": ["The remaining notes are on the crystal's structure and ground state.", "The magnetic order is undecided, since the lowest states are too close to rank with confidence. DFT often gives a metal weak moments that the real one lacks, so this one's may not be real.", "In its magnetic order, a distortion shifts atoms by up to 0.04 Å, which is averaged out in the structure that is given.", "The ground state's bands, in r²SCAN+rVV10, touch or overlap only slightly, and that functional can close a real gap."]}, "run_times": {"this_property": ["Our DFT code, r²SCAN+rVV10 single point with Bader charges (16 atoms, 400 k-points, spin-polarised): 11 min on 16 vCPUs (AMD EPYC)."]}}